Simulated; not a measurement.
{"formula": "Sc2Nb3Si4", "space_group": "P2_1/c", "property": "relaxed structure and formation energy", "method": {"name": "r²SCAN", "program": "dft", "known_error": "On alloys and other crystals with few anions or none in our tests, it missed measured formation enthalpies by 0.05 eV per atom and volumes by 1.5% on average. Its competing phases and elements may have used any of our builds. Put on one zero, their energies agreed within 0.13 meV per atom in nine of ten, but about one magnetic run in fifty ended in another state."}, "notes": ["A learned potential took the relaxation's first steps, and DFT finished it. No distortion of lower symmetry was looked for, except any that an order of spins or orbitals brings, so the crystal may be unstable against one.", "The hull is built from a list of measured and predicted phases of these elements, in the same method. Most of those were relaxed by a learned potential and then loosely by DFT, which in a few left the potential's cell as it was.", "In our tests the cohesive energies of 22 transition metals missed by 0.4 eV per atom on average, and a compound carries its elements' errors in proportion.", "The states at the Fermi level are averaged over about 0.1 eV.", "A label such as Nb1 counts that element's sites, in the structure's order.", "The formation energy is relative to hcp Sc (ferromagnetic in r²SCAN, unlike the real metal; the moments lower that metal by about 40 meV per Sc atom), bcc Nb and diamond Si."], "values": {"formation_energy_eV_per_atom": -0.87, "energy_above_hull_meV_per_atom": 0, "cohesive_energy_eV_per_atom": 5.98, "band_gap_eV": 0.0, "states_at_fermi_level_per_eV_per_atom": 0.42, "unenhanced_sommerfeld_coefficient_mJ_per_K2_per_mol_of_atoms": 0.99, "density_g_per_cm3": 5.28, "volume_Å3_per_atom": 16.79, "magnetic_order": "none", "dimensions_of_bonding": 3, "is_polar": false, "nearest_neighbours_Å": {"Si–Si": 2.42, "Nb–Si": 2.56, "Sc–Si": 2.73}, "neighbours": {"Sc": "7 Si at 2.73 to 3.03 Å, 8 Nb at 3.24 to 3.69 Å and 3 Sc (1 at 3.41 and 2 at 3.53 Å)", "Nb1": "6 Si (2 at 2.67, 2 at 2.71 and 2 at 2.75 Å), 4 Nb (2 at 2.97 and 2 at 3.00 Å) and 4 Sc at 3.24 Å", "Nb2": "6 Si at 2.56 to 2.68 Å, 4 Nb (1 at 2.97, 1 at 3.00 and 2 at 3.50 Å) and 6 Sc at 3.25 to 3.69 Å", "Si1": "1 Si at 2.42 Å, 5 Nb at 2.56 to 2.71 Å and 3 Sc (1 at 2.77, 1 at 2.78 and 1 at 2.96 Å)", "Si2": "1 Si at 2.48 Å, 4 Nb at 2.57 to 2.75 Å and 4 Sc at 2.73 to 3.03 Å"}, "lowest_mixture_of_other_formulas": [{"formula": "Nb5Si3", "space_group": "I4/mcm", "share_of_atoms": 0.508, "formation_energy_eV_per_atom": -0.738, "structure_is_from": "the Materials Project"}, {"formula": "ScSi", "space_group": "Cmcm", "share_of_atoms": 0.444, "formation_energy_eV_per_atom": -0.87, "structure_is_from": "the Materials Project"}, {"formula": "NbSi2", "space_group": "P6_422", "share_of_atoms": 0.048, "formation_energy_eV_per_atom": -0.535, "structure_is_from": "the Materials Project"}], "energy_above_that_mixture_meV_per_atom": -83}, "structure": {"cell": {"a": 6.888, "b": 6.898, "c": 6.72, "beta": 108.8}, "sites": [["Sc", "4e", 0.3114, 0.1716, 0.4353], ["Nb", "2a", 0, 0, 0], ["Nb", "4e", 0.2465, 0.6801, 0.2536], ["Si", "4e", 0.0134, 0.1258, 0.6288], ["Si", "4e", 0.4208, 0.5304, 0.6383]], "relaxed_in": "r²SCAN", "before_relaxation": {"source": "a calculated one from the Alexandria database", "space_group": "P2_1/c", "cell": {"a": 6.906, "b": 6.919, "c": 6.733, "beta": 108.82}, "sites": [["Sc", "4e", 0.3123, 0.1714, 0.4361], ["Nb", "2a", 0, 0, 0], ["Nb", "4e", 0.2472, 0.68, 0.2536], ["Si", "4e", 0.0145, 0.1264, 0.6295], ["Si", "4e", 0.4208, 0.5301, 0.6395]]}}, "notes_on_the_results": {"notes": ["Another structure of this formula, one from the Materials Project in space group Pnma, lies 3 meV per atom above the crystal, which counts as a tie, and has nearly the same volume.", "The relaxed crystal is itself among the listed phases, one from Alexandria.", "No lower state came from starting with parallel or opposed spins."]}, "run_times": {"relaxation_and_ground_state": ["The learned potential PET-MAD, first guess at the structure, which DFT may not use (18 atoms): 14 s on 4 vCPUs (AMD EPYC).", "r²SCAN single point (18 atoms, 36 k-points, spin-polarised): 21 s on 4 vCPUs (AMD EPYC).", "r²SCAN single point, 12 runs: from 8 s (18 atoms, 120 k-points, light settings) to 26 s (18 atoms, 120 k-points, spin-polarised, light settings) on 16 vCPUs (AMD EPYC), summing to 3.0 min.", "r²SCAN relaxation (18 atoms, 150 k-points, 5 steps): 20 s on 16 vCPUs (AMD EPYC).", "r²SCAN single point with band energies (18 atoms, 150 k-points, bands at 224 k-points): 26 s on 16 vCPUs (AMD EPYC).", "Together these used 62 vCPU-minutes."]}}